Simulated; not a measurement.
{"formula": "Zn5TeSe4", "space_group": "I-4m2", "property": "point defect", "of": {"defect": "interstitial Se"}, "method": {"name": "r²SCAN supercell at one k-point, searched from several starting structures in PBEsol, corrected for its size, and set against HSE06's band edges", "program": "VASP 6.6.1, with our DFT code for the band edges and the permittivity, and pydefect 0.10.1 for the correction"}, "notes": ["Charges from +2 to −2 were calculated, in a supercell of 90 atoms whose images lie 12.2 Å apart. There, at one mean-value k-point, away from Γ, VASP relaxed 17 defect structures with PBEsol, and then, with r²SCAN, the best at each charge that the defect held. A relaxation stops, often at its first step in the second functional, once it is predicted to gain under 4 meV more in the first or 8 meV in the second, and that gain is counted. One that runs out of steps may have up to 50 meV left. The size correction (after Kumagai and Oba) uses a static permittivity of 9.7 to 9.8 by axis.", "Each charge's spin was chosen at a k-point that splits degenerate levels, and in PBEsol unless another came close there, so a higher one may be the true one. Only its likeliest places were calculated, so a lower one may have been missed. Only the nearest neighbours are listed, so longer bonds may be left out.", "The remaining notes are on the crystal's structure and ground state.", "The gap in r²SCAN is typically 20 to 30% too narrow, by our tests.", "With spin–orbit coupling a gap in r²SCAN is usually too narrow, so it needn't be nearer the real one than the gap without."], "structure": {"cell": {"a": 4.078, "c": 28.681}, "sites": [["Zn", "2a", 0, 0, 0], ["Zn", "4e", 0, 0, 0.1937], ["Zn", "4e", 0, 0, 0.4033], ["Te", "2c", 0, 0.5, 0.25], ["Se", "4f", 0, 0.5, 0.0483], ["Se", "4f", 0, 0.5, 0.6451]], "relaxed_in": "r²SCAN", "starting_structure": "a calculated one from the Materials Project"}, "values": {"host_band_gap_eV": 2.07, "stable_charges": [1, 0], "transition_levels": [{"charges": "+1/0", "above_valence_band_eV": 0.31, "below_conduction_band_eV": 1.76}], "formation_energy_with_fermi_level_at_valence_band_top_eV": {"+2": 2.48, "+1": 2.24, "0": 2.55, "-1": 5.58, "-2": 7.3}, "formation_energy_with_fermi_level_in_mid_gap_eV": 2.55, "growth_for_these_energies": {"favours_the_defect": "most", "chemical_potentials_from_elements_at_0_K_eV": {"Se": -0.56}, "in_equilibrium_with": ["the phases into which the crystal would decompose, in its place", "elemental Te", "solid ZnSe from the Materials Project", "solid ZnTe from the Materials Project"]}, "opposite_growth": {"chemical_potentials_from_elements_at_0_K_eV": {"Se": -1.7}, "in_equilibrium_with": ["the phases into which the crystal would decompose, in its place", "elemental Zn", "solid ZnSe from the Materials Project"], "adds_to_formation_energy_eV": 1.14}, "unpaired_electrons": {"+1": 1, "0": 0}, "capture_of_a_carrier": {"charge_before": 1, "captures": "electron", "zero_phonon_line_eV": 1.76, "relaxation_energy_eV": 0.32, "mean_phonon_energy_meV": 21, "huang_rhys_factor": 15.2, "classical_barrier_to_nonradiative_capture_eV": 1.66, "emission_peak_if_radiative_eV": 1.45, "emission_width_at_300_K_eV": 0.31}}, "ground_state": {"method": "r²SCAN", "program": "our DFT code", "energy_above_hull_meV_per_atom": 15, "magnetic_order": "none"}, "notes_on_the_results": {"notes": ["Aligned by the mean electrostatic potential, HSE06's valence-band top lies 0.29 eV below r²SCAN's, and its conduction-band bottom 0.21 eV above r²SCAN's, whose gap is 1.57 eV with the supercell's settings. These values leave out spin–orbit coupling, which narrows the ground state's gap by 0.21 eV. Unless it is said below, a deep level stays put while those edges move, so its depth changes by that edge's shift.", "No negative state was found to be stable in the gap (though the crossing (0/−2) lies only 0.31 eV inside the conduction band).", "At a charge of 0, it has 2 Zn at 2.36 to 2.43 Å and 1 Te at 2.46 Å, and one Te atom has moved 1.2 Å away from it. At a charge of +1, with one unpaired electron and 45% of the atoms' spin on one Te, it has 2 Zn at 2.39 to 2.49 Å and 1 Te at 2.43 Å, and one Te atom has moved 1.1 Å away from it.", "At a charge of +2 it or the atoms near it can rearrange, but the best such structure that was found misses being stable by 0.24 eV where it comes nearest: it has 4 Zn at 2.78 to 2.81 Å, 4 Te at 2.85 to 2.89 Å and 2 Se at 3.29 Å.", "These energies put the crystal 15 meV per atom above its competing phases of other formulas, which is within the functional's error, so it is taken as level with them, which narrows the chemical potentials' range or fixes them. From its element at 0 K, whatever else that would form, it costs 0.57 eV less.", "At a charge of +1 the defect can capture an electron from the conduction-band bottom, which frees 1.76 eV. The atoms then move, by 4.1 amu^½ Å in mass-weighted distance, and give 0.32 eV to phonons, so the emission peaks at 1.45 eV. Of that relaxation, 0.07 eV is the correction for the cell's size, mostly for the ions' polarisation beyond it. The motion and its forces are only those within the cell. By the forces that set off that motion, the phonons' mean energy is 21 meV, and so the Huang–Rhys factor is 15. That makes the band 0.19 eV wide at half its height in the cold, and 0.31 eV at 300 K. The two states' parabolas cross 1.7 eV up, which is the classical barrier to capture without light. Any error in HSE06's gap passes into these energies. Stiff modes rule the phonons' mean energy, so the Huang–Rhys factor is a lower bound. In our tests in GaN, this method's emission peaks were 0.15 to 0.9 eV too low."], "on_the_method": {"known_error": "This sort of defect wasn't checked systematically, but donors' levels deeper than 0.1 eV were 0.4 eV from measured ones on average, and anion vacancies' 0.6 eV; formation energies were 0.5 eV off for Schottky and Frenkel pairs, nearly all in halides, and a like calculation of neutral oxygen vacancies was 0.8 eV off."}}, "run_times": {"this_property": ["Our DFT code, r²SCAN single point (10 atoms, 49 k-points): 7 s on 4 vCPUs (Intel Xeon 6975P-C).", "Our DFT code, HSE06 single point (10 atoms, 49 k-points): 40 s on 16 vCPUs (Intel Xeon).", "Our DFT code, r²SCAN single point with band energies (10 atoms, 81 k-points, bands at 4 k-points): 9 s on 4 vCPUs (Intel Xeon 6975P-C).", "Our DFT code, r²SCAN DFPT Γ-point phonons, permittivity and Born charges with their ground state (10 atoms, 81 k-points, 392-point k-mesh for the density and further k-points of its own for the field's response): 68 s on 16 vCPUs (AMD EPYC).", "pydefect, finite-size charge corrections, 17 runs: 2 to 4 s each on 4 vCPUs, summing to 38 s.", "Its runs, timed or not, include those on the perfect crystal, and any on an element, but not those behind its hull of competing phases."]}}